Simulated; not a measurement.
{"material": "Au on AlP(110)", "family": "semiconductors under one contact", "design": {"semiconductor": "AlP", "face": "(110)", "contact": "Au"}, "name": "Au on AlP(110)", "semiconductor": "AlP", "semiconductor_face": "(110)", "contact": "Au", "contact_structure": "fcc", "contact_space_group": "Fm-3m", "spin": "none, so any magnetic order is left out", "terminating_element": null, "segregated_element": null, "method": "Periodic cells of alternating semiconductor and contact, each with two interfaces and its own orientation of the contact, which takes the strain. The learned potential PET-MAD chose each cell's endings and arrangement. Our DFT code then relaxed all but the semiconductor's middle in r²SCAN (PAW, 480 eV). A barrier joins r²SCAN's Fermi level to the bulk's HSE06 band edges through the electrostatic potential in that middle, with spin–orbit coupling in the valence edge. It and the interface energy are means of the cell's two interfaces. The interface energy is against the bulk semiconductor and the strained contact, whose strain energy is the learned potential's, at the chemical potentials given, which are in the middle of any range that is left free, and against the pure element for any added atoms. That with no reservoir has each cell at the potentials that favour it least, of those that the two crystals allow. A relaxation has settled once its forces are under 0.12 eV/Å and the next step promises under 0.03 eV, or once they are under 0.35 eV/Å and two steps have gained under 0.03 eV.", "check_against_measurements": {"summary": "The calculated electron barriers were compared with 84 published values, for cleanly laid metals and a few silicides on 16 semiconductors, and their difference between two semiconductors under one contact was 0.42 eV off (root mean square), or 0.38 eV without two partly finished cases. Diamond, SiC, GaN and ZnO were then set aside, as their barriers had been 0.6 to 1.2 eV off in separate checks of changing the contact, and on the other eleven it was 0.30 eV off, against 0.58 eV for predicting none, with barriers that were 0.16 eV too low on average, and nearly 0.4 eV on ZnS, ZnTe and CdTe. The difference between two contacts on one III–V crystal was worse than predicting none, and so was that between two nitrides or other such compounds on Si or Ge. On Ge, counting a later comparison, six of the seven contacts that were calculated under 0.35 eV measure 0.49 to 0.60. The ordered alloys, InAs, GaSb, AlSb, AlP, BP, BAs, BeTe, CdSe, the polar faces of CdS, compound contacts on any of these but Si and Ge, hole barriers, interface energies and the effect of changing the face are unchecked.", "properties": {"electron barrier": {"bar": "missed, with an error in a change of 0.42 eV, against a bar of 0.40 and 1.50 for predicting no change, once two partly finished cases are counted", "least_change_taken_as_resolved": "0.45 eV"}}, "failed": {"a barrier's change between two contacts on one III–V crystal": "an error in a change of 0.22 eV, against a bar of 0.40 and 0.17 for predicting no change", "a barrier's change between two nitrides or other such compounds on Si or Ge": "an error in a change of 0.36 eV, against a bar of 0.40 and 0.26 for predicting no change"}}, "notes": ["every interface is clean and at 0 K; the search lets the outer 3 to 4 Å of each crystal mix, which for a reactive metal can take up most or all of the contact, as that may be only 11 Å thick", "the search is short and can miss the lowest arrangement, and the barriers have no image lowering or band bending", "the k-mesh is shifted to leave out the zone's centre, so states at a band's very edge aren't sampled; a negative barrier means that the Fermi level lies in the band, and its size is rough", "VASP supplied the band edges' small steps from the k-mesh to the true extrema, and the spin–orbit shift"], "caution": "Some of these results are doubtful; see the notes after them.", "electron_barrier_eV": 1.0, "hole_barrier_eV": 1.26, "hse06_band_gap_eV": 2.26, "interface_energy_J_per_m2": 0.67, "interface_energy_with_no_reservoir_J_per_m2": 0.97, "values_are": "means over the cells", "cells_without_a_result": 0, "barrier_standard_error_eV": 0.07, "barrier_standard_error_is": "from the 0.14 eV by which such a contact's cells usually scatter", "chemical_potentials_against_the_elements_eV": {"Al": -0.75, "P": -0.75, "Au": 0.0}, "cells": [{"contact_face": "(311)", "contact_strains_percent": [4.5, -4.2], "area_angstrom2": 84.7, "formula": "Al57Au57P48", "electron_barrier_eV": 0.92, "hole_barrier_eV": 1.34, "interface_energy_J_per_m2": 0.61, "rough_electron_barriers_at_the_semiconductors_upper_and_lower_faces_from_the_field_in_its_middle_eV": [0.98, 0.86], "k_mesh": [4, 2, 1], "largest_force_eV_per_angstrom": 0.032, "relaxation_settled": true, "thickest_mixed_layer_angstrom": 2.9, "contact_atoms": 57, "contact_atoms_over_3.6_angstrom_from_the_semiconductors": 19, "structure_from_the_learned_potential": {"lattice_angstrom": [[3.869, 5.472, 0.0], [-11.608, 5.472, 0.0], [-4.013, 2.522, 37.559]], "species": ["Au", "Au", "Au", "Au", "Au", "Al", "Au", "Au", "Al", "Au", "Au", "Au", "Au", "Au", "Au", "Au", "Al", "Au", "Al", "Au", "P", "Al", "Al", "P", "Al", "P", "P", "Al", "Al", "Al", "Al", "Al", "P", "P", "P", "P", "Al", "P", "Al", "P", "Al", "P", "Al", "P", "Al", "P", "Al", "P", "Al", "P", "Al", "P", "Al", "P", "Al", "P", "Al", "P", "Al", "P", "Al", "P", "Al", "P", "Al", "P", "Al", "P", "Al", "P", "Al", "P", "Al", "P", "Al", "P", "Al", "P", "Al", "P", "Al", "P", "Al", "P", "Al", "P", "Al", "P", "Al", "P", "Al", "P", "P", "P", "P", "P", "Al", "Al", "Al", "Al", "Al", "Al", "Al", "P", "Al", "P", "P", "P", "P", "P", "P", "Al", "P", "Al", "Al", "Al", "Au", "Au", "Al", "Au", "Au", "Au", "Au", "Au", "Au", "Au", "Au", "Al", "Au", "Al", "Al", "Al", "Au", "Au", "Au", "Au", "Au", "Au", "Au", "Au", "Au", "Au", "Au", "Au", "Au", "Au", "Au", "Au", "Au", "Au", "Au", "Au", "Au", "Au", "Au", "Au", "Au", "Au", "Au", "Au", "Au", "Au"], "cartesian_positions_angstrom": [[-3.411, 4.388, -14.746], [-4.56, 7.59, -14.518], [1.231, 4.824, -14.575], [-9.315, 4.822, -14.471], [-9.887, 7.524, -14.455], [-2.29, 6.529, -13.539], [-3.544, 1.843, -13.418], [-0.786, 1.239, -13.495], [-5.608, 4.715, -13.342], [-7.296, 6.693, -13.295], [-8.408, 9.231, -12.901], [-0.615, 4.876, -12.375], [-4.316, 6.923, -11.888], [-7.974, 4.291, -12.038], [-3.368, 4.322, -11.943], [-10.511, 5.464, -11.779], [-1.607, 2.565, -11.592], [-1.79, 8.354, -11.455], [-6.355, 8.41, -11.628], [0.979, 3.128, -11.153], [-5.822, 6.888, -9.72], [0.067, 5.301, -9.818], [-7.733, 5.468, -9.83], [-9.614, 6.962, -9.677], [-3.748, 5.446, -9.71], [-1.805, 6.782, -9.622], [-1.944, 1.311, -9.617], [-11.551, 5.602, -9.485], [-1.91, 8.191, -7.753], [-5.762, 8.213, -7.746], [-1.961, 2.734, -7.716], [-9.692, 8.222, -7.678], [-7.719, 4.122, -7.83], [-3.879, 4.123, -7.747], [-0.018, 4.089, -7.751], [-7.718, 9.545, -7.718], [-7.723, 5.454, -5.834], [-5.796, 6.841, -5.814], [-3.86, 5.48, -5.801], [-1.937, 6.856, -5.794], [0.001, 0.006, -5.79], [-9.659, 6.819, -5.786], [-0.017, 5.471, -5.813], [-1.943, 1.36, -5.797], [-5.804, 8.208, -3.869], [-7.738, 4.104, -3.869], [-5.804, 2.736, -3.869], [-3.869, 4.104, -3.869], [1.935, 2.736, -3.869], [-7.738, 9.576, -3.869], [-1.935, 2.736, -3.869], [0.0, 4.104, -3.869], [-7.738, 5.472, -1.935], [-5.804, 6.84, -1.935], [-3.869, 5.472, -1.935], [-1.935, 6.84, -1.935], [0.0, 0.0, -1.935], [-9.673, 6.84, -1.935], [0.0, 5.472, -1.935], [-1.935, 1.368, -1.935], [-5.804, 8.208, 0.0], [-7.738, 4.104, 0.0], [-5.804, 2.736, 0.0], [-3.869, 4.104, 0.0], [1.935, 2.736, 0.0], [-7.738, 9.576, 0.0], [-1.935, 2.736, 0.0], [0.0, 4.104, 0.0], [-7.738, 5.472, 1.935], [-5.804, 6.84, 1.935], [-3.869, 5.472, 1.935], [-1.935, 6.84, 1.935], [0.0, 0.0, 1.935], [-9.673, 6.84, 1.935], [0.0, 5.472, 1.935], [-1.935, 1.368, 1.935], [-5.804, 8.208, 3.869], [-7.738, 4.104, 3.869], [-5.804, 2.736, 3.869], [-3.869, 4.104, 3.869], [1.935, 2.736, 3.869], [-7.738, 9.576, 3.869], [-1.935, 2.736, 3.869], [0.0, 4.104, 3.869], [-7.743, 5.476, 5.789], [-5.806, 6.832, 5.801], [-3.87, 5.467, 5.803], [-1.937, 6.84, 5.825], [-0.004, 0.008, 5.794], [-9.679, 6.844, 5.803], [-0.002, 5.477, 5.811], [-1.934, 1.377, 5.826], [-7.74, 4.075, 7.688], [-3.865, 4.079, 7.727], [-7.752, 9.573, 7.715], [-0.011, 4.141, 7.773], [-9.698, 8.227, 7.726], [-5.816, 8.206, 7.731], [-1.921, 2.736, 7.782], [-1.936, 8.19, 7.786], [-7.754, 5.451, 9.588], [-3.869, 5.472, 9.626], [-7.748, 10.927, 9.645], [-9.686, 6.819, 9.629], [0.005, 5.506, 9.73], [-5.816, 6.801, 9.645], [-1.925, 1.39, 9.762], [-1.957, 6.858, 9.79], [-3.871, 4.116, 11.583], [-7.789, 4.148, 11.549], [-7.695, 9.483, 11.528], [-9.655, 8.14, 11.606], [0.063, 4.103, 11.633], [-5.732, 8.097, 11.631], [-1.877, 2.75, 11.74], [-1.996, 8.257, 11.749], [-8.698, 5.938, 12.85], [-4.598, 5.892, 12.987], [-7.468, 10.83, 13.452], [0.538, 5.022, 13.813], [-4.042, 2.383, 13.635], [-1.436, 1.635, 14.021], [1.304, 2.178, 14.126], [-5.648, 7.973, 14.203], [-2.788, 7.602, 14.31], [-7.068, 4.925, 14.844], [-2.286, 4.642, 14.41], [-7.938, 7.331, 15.065], [-7.195, 9.724, 15.626], [-0.311, 3.443, 15.773], [-0.784, 6.357, 15.71], [-5.019, 3.821, 15.68], [1.659, 5.565, 16.393], [-4.345, 8.416, 16.693], [-2.838, 2.827, 16.615], [-3.588, 5.736, 16.643], [-8.92, 5.664, 16.881], [-9.584, 8.346, 16.84], [-0.496, 2.122, 18.014], [-1.005, 4.907, 17.937], [-1.672, 7.663, 17.762], [-6.183, 4.962, 17.743], [-6.905, 7.691, 17.806], [-7.689, 10.386, 18.224], [1.379, 4.129, 19.365], [0.783, 6.866, 19.196], [-3.755, 4.168, 19.148], [-4.405, 6.904, 19.182], [-5.12, 9.604, 19.293], [-9.662, 6.845, 19.411], [-0.701, 0.651, 20.665], [-1.336, 3.411, 20.532], [-1.949, 6.139, 20.441], [-6.461, 3.398, 20.405], [-7.065, 6.076, 20.223], [-7.728, 8.791, 20.622], [1.156, 2.584, 21.852], [0.432, 5.358, 21.836], [-4.026, 2.637, 21.622], [-4.712, 5.422, 21.712], [-5.128, 8.208, 21.78], [-9.753, 5.391, 22.154]]}, "structure_relaxed_in_r2scan": {"lattice_angstrom": [[3.869, 5.472, 0.0], [-11.608, 5.472, 0.0], [-4.082, 2.365, 37.471]], "species": ["Au", "Au", "Au", "Au", "Au", "Al", "Au", "Au", "Al", "Au", "Au", "Au", "Au", "Au", "Au", "Au", "Al", "Au", "Al", "Au", "P", "Al", "Al", "P", "Al", "P", "P", "Al", "Al", "Al", "Al", "Al", "P", "P", "P", "P", "Al", "P", "Al", "P", "Al", "P", "Al", "P", "Al", "P", "Al", "P", "Al", "P", "Al", "P", "Al", "P", "Al", "P", "Al", "P", "Al", "P", "Al", "P", "Al", "P", "Al", "P", "Al", "P", "Al", "P", "Al", "P", "Al", "P", "Al", "P", "Al", "P", "Al", "P", "Al", "P", "Al", "P", "Al", "P", "Al", "P", "Al", "P", "Al", "P", "P", "P", "P", "P", "Al", "Al", "Al", "Al", "Al", "Al", "Al", "P", "Al", "P", "P", "P", "P", "P", "P", "Al", "P", "Al", "Al", "Al", "Au", "Au", "Al", "Au", "Au", "Au", "Au", "Au", "Au", "Au", "Au", "Al", "Au", "Al", "Al", "Al", "Au", "Au", "Au", "Au", "Au", "Au", "Au", "Au", "Au", "Au", "Au", "Au", "Au", "Au", "Au", "Au", "Au", "Au", "Au", "Au", "Au", "Au", "Au", "Au", "Au", "Au", "Au", "Au", "Au", "Au"], "cartesian_positions_angstrom": [[-3.342, 4.297, -14.787], [-4.522, 7.753, -14.446], [1.245, 4.886, -14.59], [-9.34, 4.944, -14.447], [-9.933, 7.633, -14.486], [-2.304, 6.424, -13.485], [-3.552, 1.785, -13.355], [-0.751, 1.213, -13.468], [-5.57, 4.78, -13.272], [-7.343, 6.706, -13.298], [-8.402, 9.257, -12.922], [-0.561, 4.826, -12.321], [-4.335, 6.844, -11.908], [-7.956, 4.251, -12.044], [-3.351, 4.279, -11.976], [-10.482, 5.433, -11.724], [-1.581, 2.529, -11.575], [-1.788, 8.28, -11.489], [-6.37, 8.395, -11.623], [1.04, 3.049, -11.144], [-5.856, 6.89, -9.738], [0.039, 5.29, -9.835], [-7.771, 5.465, -9.855], [-9.636, 6.926, -9.61], [-3.78, 5.433, -9.736], [-1.835, 6.768, -9.611], [-1.963, 1.287, -9.614], [-11.575, 5.579, -9.474], [-1.931, 8.196, -7.754], [-5.768, 8.211, -7.753], [-1.97, 2.719, -7.724], [-9.708, 8.238, -7.664], [-7.729, 4.123, -7.843], [-3.892, 4.113, -7.764], [-0.04, 4.093, -7.752], [-7.727, 9.536, -7.7], [-7.73, 5.449, -5.846], [-5.801, 6.838, -5.82], [-3.87, 5.471, -5.815], [-1.947, 6.852, -5.8], [-0.002, 0.006, -5.791], [-9.664, 6.822, -5.784], [-0.027, 5.47, -5.817], [-1.951, 1.356, -5.794], [-5.804, 8.208, -3.869], [-7.738, 4.104, -3.869], [-5.804, 2.736, -3.869], [-3.869, 4.104, -3.869], [1.935, 2.736, -3.869], [-7.738, 9.576, -3.869], [-1.935, 2.736, -3.869], [0.0, 4.104, -3.869], [-7.738, 5.472, -1.935], [-5.804, 6.84, -1.935], [-3.869, 5.472, -1.935], [-1.935, 6.84, -1.935], [0.0, 0.0, -1.935], [-9.673, 6.84, -1.935], [0.0, 5.472, -1.935], [-1.935, 1.368, -1.935], [-5.804, 8.208, 0.0], [-7.738, 4.104, 0.0], [-5.804, 2.736, 0.0], [-3.869, 4.104, 0.0], [1.935, 2.736, 0.0], [-7.738, 9.576, 0.0], [-1.935, 2.736, 0.0], [0.0, 4.104, 0.0], [-7.738, 5.472, 1.935], [-5.804, 6.84, 1.935], [-3.869, 5.472, 1.935], [-1.935, 6.84, 1.935], [0.0, 0.0, 1.935], [-9.673, 6.84, 1.935], [0.0, 5.472, 1.935], [-1.935, 1.368, 1.935], [-5.804, 8.208, 3.869], [-7.738, 4.104, 3.869], [-5.804, 2.736, 3.869], [-3.869, 4.104, 3.869], [1.935, 2.736, 3.869], [-7.738, 9.576, 3.869], [-1.935, 2.736, 3.869], [0.0, 4.104, 3.869], [-7.741, 5.477, 5.788], [-5.804, 6.837, 5.802], [-3.868, 5.467, 5.809], [-1.936, 6.847, 5.833], [-0.01, 0.009, 5.793], [-9.681, 6.846, 5.802], [-0.007, 5.475, 5.814], [-1.939, 1.38, 5.826], [-7.737, 4.077, 7.686], [-3.865, 4.088, 7.744], [-7.757, 9.574, 7.711], [-0.022, 4.144, 7.777], [-9.708, 8.233, 7.727], [-5.818, 8.21, 7.735], [-1.927, 2.732, 7.788], [-1.934, 8.19, 7.808], [-7.757, 5.474, 9.571], [-3.872, 5.494, 9.636], [-7.756, 10.924, 9.646], [-9.696, 6.822, 9.618], [-0.011, 5.498, 9.746], [-5.818, 6.824, 9.656], [-1.943, 1.379, 9.755], [-1.958, 6.882, 9.83], [-3.88, 4.165, 11.624], [-7.817, 4.189, 11.53], [-7.701, 9.471, 11.522], [-9.649, 8.118, 11.616], [0.053, 4.045, 11.61], [-5.727, 8.102, 11.674], [-1.895, 2.718, 11.739], [-2.024, 8.333, 11.783], [-8.633, 5.978, 12.907], [-4.506, 6.007, 12.992], [-7.34, 10.809, 13.408], [0.358, 5.026, 13.786], [-4.001, 2.361, 13.55], [-1.426, 1.534, 13.982], [1.282, 2.195, 14.167], [-5.607, 8.061, 14.259], [-2.738, 7.676, 14.426], [-7.01, 4.957, 14.877], [-2.399, 4.714, 14.543], [-7.921, 7.356, 15.12], [-7.255, 9.766, 15.61], [-0.323, 3.472, 15.768], [-0.729, 6.394, 15.719], [-4.841, 3.927, 15.596], [1.706, 5.495, 16.375], [-4.287, 8.487, 16.801], [-2.782, 2.741, 16.562], [-3.524, 5.874, 16.785], [-8.922, 5.651, 16.909], [-9.608, 8.312, 16.874], [-0.482, 2.118, 18.013], [-0.954, 4.918, 17.967], [-1.529, 7.708, 17.796], [-6.093, 4.972, 17.644], [-6.898, 7.696, 17.693], [-7.728, 10.364, 18.238], [1.386, 4.089, 19.415], [0.86, 6.849, 19.186], [-3.689, 4.183, 19.118], [-4.436, 6.884, 19.269], [-5.206, 9.563, 19.329], [-9.72, 6.785, 19.407], [-0.685, 0.637, 20.682], [-1.296, 3.39, 20.523], [-1.933, 6.119, 20.415], [-6.519, 3.364, 20.341], [-7.097, 6.043, 20.033], [-7.742, 8.728, 20.622], [1.251, 2.538, 21.829], [0.423, 5.338, 21.817], [-4.052, 2.637, 21.496], [-4.899, 5.347, 21.735], [-5.186, 8.149, 21.766], [-9.826, 5.311, 22.304]]}}, {"contact_face": "(100)", "contact_strains_percent": [4.9, -1.1], "area_angstrom2": 105.9, "formula": "Al68Au84P64", "electron_barrier_eV": 0.98, "hole_barrier_eV": 1.28, "interface_energy_J_per_m2": 0.72, "k_mesh": [4, 2, 1], "largest_force_eV_per_angstrom": 0.051, "relaxation_settled": true, "thickest_mixed_layer_angstrom": 1.7, "contact_atoms": 84, "contact_atoms_over_3.6_angstrom_from_the_semiconductors": 52, "structure_from_the_learned_potential": {"lattice_angstrom": [[-7.738, 5.472, 0.0], [-3.869, -10.944, 0.0], [-0.743, 1.983, 40.148]], "species": ["Au", "Au", "Au", "Au", "Au", "Au", "Au", "Au", "Au", "Au", "Au", "Au", "Au", "Au", "Au", "Au", "Al", "Au", "Au", "Au", "Au", "Au", "Au", "Au", "Au", "Al", "Al", "P", "Al", "P", "Al", "P", "Al", "P", "P", "P", "Al", "P", "P", "P", "Al", "Al", "Al", "Al", "Al", "Al", "Al", "Al", "Al", "P", "P", "P", "P", "P", "Al", "P", "Al", "P", "Al", "P", "Al", "P", "Al", "P", "Al", "P", "Al", "P", "Al", "P", "Al", "P", "Al", "P", "Al", "P", "Al", "P", "Al", "P", "Al", "P", "Al", "P", "Al", "P", "Al", "P", "Al", "P", "Al", "P", "Al", "P", "Al", "P", "Al", "P", "Al", "P", "Al", "P", "Al", "P", "Al", "P", "Al", "P", "Al", "P", "Al", "P", "Al", "P", "Al", "P", "Al", "P", "Al", "P", "Al", "P", "Al", "P", "P", "P", "P", "P", "P", "Al", "Al", "Al", "Al", "Al", "Al", "Al", "Al", "Al", "Al", "P", "P", "P", "P", "P", "P", "P", "P", "P", "Al", "P", "Al", "Al", "Al", "Al", "Au", "Au", "Al", "Au", "Al", "Au", "Au", "Au", "Au", "Au", "Au", "Au", "Au", "Au", "Au", "Au", "Au", "Au", "Au", "Au", "Au", "Au", "Au", "Au", "Au", "Au", "Au", "Au", "Au", "Au", "Au", "Au", "Au", "Au", "Au", "Au", "Au", "Au", "Au", "Au", "Au", "Au", "Au", "Au", "Au", "Au", "Au", "Au", "Au", "Au", "Au", "Au", "Au", "Au", "Au", "Au", "Au", "Au", "Au", "Au", "Au", "Au"], "cartesian_positions_angstrom": [[-4.575, -8.672, -16.009], [-2.695, -3.233, -16.002], [-7.544, -7.772, -15.936], [-6.568, -4.978, -15.908], [-7.663, 1.395, -15.84], [-9.327, -4.075, -15.896], [-6.586, 4.237, -15.865], [-4.466, 0.384, -15.785], [-5.595, -2.232, -15.738], [-1.606, -0.535, -15.797], [-8.546, -1.305, -15.72], [-3.602, -5.945, -15.748], [-5.732, 2.39, -14.114], [-5.688, -6.904, -14.058], [-3.256, -1.706, -13.862], [-7.552, -3.105, -13.728], [-7.598, 5.247, -13.738], [-2.043, 1.232, -13.681], [-8.616, -5.757, -13.712], [-10.692, -3.226, -13.674], [-4.963, -4.179, -13.627], [-2.247, -4.589, -13.54], [-7.371, 0.14, -13.394], [-4.592, 0.481, -12.727], [-3.846, -6.49, -11.994], [-1.92, -2.872, -11.715], [-5.839, -8.121, -11.703], [-7.735, 4.012, -11.68], [-5.797, -2.864, -11.621], [-7.796, -6.737, -11.632], [-5.731, 2.683, -11.591], [-7.671, -1.361, -11.584], [-9.686, -2.597, -11.514], [-3.874, -1.478, -11.458], [-1.895, 1.433, -9.741], [-9.698, -4.092, -9.687], [-7.751, 5.455, -9.758], [-1.911, -4.124, -9.678], [-5.802, -4.15, -9.643], [-5.798, 1.366, -9.622], [-3.85, -5.501, -9.717], [-7.759, -5.453, -9.672], [-3.831, 0.064, -9.653], [-7.712, -0.009, -9.625], [-5.781, -2.733, -7.738], [-1.924, -2.729, -7.75], [-5.794, -8.192, -7.754], [-9.681, -2.748, -7.726], [-5.812, 2.759, -7.717], [-7.744, 4.131, -7.775], [-3.857, -6.836, -7.75], [-7.741, -6.837, -7.743], [-3.848, -1.352, -7.74], [-7.735, -1.396, -7.719], [-3.868, 0.007, -5.799], [-5.793, -4.102, -5.804], [-7.728, -5.471, -5.804], [-5.807, 1.369, -5.799], [-7.744, 5.473, -5.812], [-1.927, -4.099, -5.812], [-3.861, -5.467, -5.807], [-1.934, 1.377, -5.816], [-7.738, -0.001, -5.799], [-9.671, -4.115, -5.798], [-5.804, -8.208, -3.869], [-3.869, -1.368, -3.869], [-5.804, -2.736, -3.869], [-7.738, -6.84, -3.869], [-9.673, -2.736, -3.869], [-7.738, 4.104, -3.869], [-1.935, -2.736, -3.869], [-3.869, -6.84, -3.869], [-5.804, 2.736, -3.869], [-7.738, -1.368, -3.869], [-3.869, -5.472, -1.935], [-1.935, 1.368, -1.935], [-3.869, 0.0, -1.935], [-5.804, -4.104, -1.935], [-7.738, 0.0, -1.935], [-9.673, -4.104, -1.935], [-7.738, 5.472, -1.935], [-1.935, -4.104, -1.935], [-7.738, -5.472, -1.935], [-5.804, 1.368, -1.935], [-1.935, -2.736, 0.0], [-3.869, -6.84, 0.0], [-5.804, -8.208, 0.0], [-3.869, -1.368, 0.0], [-5.804, 2.736, 0.0], [-7.738, -1.368, 0.0], [-9.673, -2.736, 0.0], [-7.738, 4.104, 0.0], [-5.804, -2.736, 0.0], [-7.738, -6.84, 0.0], [-7.738, 5.472, 1.935], [-1.935, -4.104, 1.935], [-3.869, -5.472, 1.935], [-1.935, 1.368, 1.935], [-7.738, -5.472, 1.935], [-5.804, 1.368, 1.935], [-7.738, 0.0, 1.935], [-9.673, -4.104, 1.935], [-3.869, 0.0, 1.935], [-5.804, -4.104, 1.935], [-9.673, -2.736, 3.869], [-7.738, 4.104, 3.869], [-1.935, -2.736, 3.869], [-3.869, -6.84, 3.869], [-5.804, -2.736, 3.869], [-7.738, -6.84, 3.869], [-5.804, 2.736, 3.869], [-7.738, -1.368, 3.869], [-5.804, -8.208, 3.869], [-3.869, -1.368, 3.869], [-7.744, 0.006, 5.797], [-9.675, -4.102, 5.803], [-7.739, 5.476, 5.793], [-1.946, -4.11, 5.803], [-3.868, 0.002, 5.808], [-5.807, -4.102, 5.811], [-7.742, -5.471, 5.804], [-5.804, 1.364, 5.804], [-3.879, -5.48, 5.816], [-1.933, 1.373, 5.819], [-7.742, 4.084, 7.696], [-7.744, -6.86, 7.729], [-7.744, -1.359, 7.729], [-3.873, -1.362, 7.747], [-3.88, -6.836, 7.77], [-9.677, -2.725, 7.735], [-1.947, -2.731, 7.732], [-5.812, -2.723, 7.744], [-5.808, 2.72, 7.75], [-5.807, -8.221, 7.78], [-7.738, 5.456, 9.617], [-7.754, -5.478, 9.639], [-7.753, 0.033, 9.645], [-3.877, -5.441, 9.701], [-3.865, -0.028, 9.71], [-9.682, -4.119, 9.651], [-5.84, -4.114, 9.673], [-1.941, -4.074, 9.686], [-5.789, 1.338, 9.694], [-1.932, 1.35, 9.738], [-7.729, 4.073, 11.525], [-7.847, -1.368, 11.552], [-7.73, -6.863, 11.579], [-3.91, -1.48, 11.605], [-9.771, -2.779, 11.625], [-3.862, -6.759, 11.671], [-5.886, -2.796, 11.641], [-5.802, 2.684, 11.65], [-5.745, -8.198, 11.68], [-1.906, -2.79, 11.715], [-10.854, -4.97, 12.748], [-8.714, 0.558, 12.972], [-7.881, -5.677, 13.636], [-3.391, 2.029, 13.709], [-4.185, -0.439, 13.726], [-6.088, 1.274, 13.731], [-5.9, -4.077, 13.802], [-3.583, -5.688, 13.829], [-6.91, -1.452, 13.856], [-9.076, -3.461, 14.051], [-4.488, -8.472, 14.106], [-2.426, -3.029, 14.206], [-1.594, -0.275, 14.26], [-6.244, 3.959, 14.426], [-5.972, -6.517, 15.332], [-3.535, -1.277, 16.055], [-9.116, 0.517, 16.047], [-10.345, -2.007, 16.072], [-8.401, -5.638, 16.196], [-4.275, -4.161, 16.129], [-11.181, -4.803, 16.195], [-6.238, -0.284, 16.196], [-7.273, -2.988, 16.189], [-8.282, 3.31, 16.231], [-5.174, 2.364, 16.317], [-2.366, 1.628, 16.324], [-7.286, 1.515, 18.18], [-4.318, 0.55, 18.236], [-1.485, -0.317, 18.262], [-8.283, -1.19, 18.162], [-5.289, -2.205, 18.148], [-2.444, -3.057, 18.184], [-9.27, -3.87, 18.198], [-6.274, -4.895, 18.082], [-3.401, -5.794, 18.216], [-6.351, 4.271, 18.231], [-7.249, -7.538, 18.226], [-4.376, -8.459, 18.24], [-6.314, -0.304, 20.186], [-3.418, -1.241, 20.253], [-8.224, 3.315, 20.263], [-7.266, -3.022, 20.151], [-4.365, -3.969, 20.218], [-9.178, 0.625, 20.25], [-8.261, -5.751, 20.182], [-5.367, -6.651, 20.211], [-10.171, -2.092, 20.238], [-5.367, 2.432, 20.239], [-2.459, 1.525, 20.246], [-11.128, -4.867, 20.264], [-5.385, -2.135, 22.228], [-2.45, -3.072, 22.262], [-7.252, 1.523, 22.356], [-6.336, -4.83, 22.209], [-3.38, -5.76, 22.273], [-8.208, -1.162, 22.25], [-7.294, -7.604, 22.228], [-4.376, -8.488, 22.203], [-9.198, -3.93, 22.201], [-4.408, 0.616, 22.257], [-1.452, -0.299, 22.227], [-6.329, 4.242, 22.322]]}, "structure_relaxed_in_r2scan": {"lattice_angstrom": [[-7.738, 5.472, 0.0], [-3.869, -10.944, 0.0], [-0.757, 1.996, 40.086]], "species": ["Au", "Au", "Au", "Au", "Au", "Au", "Au", "Au", "Au", "Au", "Au", "Au", "Au", "Au", "Au", "Au", "Al", "Au", "Au", "Au", "Au", "Au", "Au", "Au", "Au", "Al", "Al", "P", "Al", "P", "Al", "P", "Al", "P", "P", "P", "Al", "P", "P", "P", "Al", "Al", "Al", "Al", "Al", "Al", "Al", "Al", "Al", "P", "P", "P", "P", "P", "Al", "P", "Al", "P", "Al", "P", "Al", "P", "Al", "P", "Al", "P", "Al", "P", "Al", "P", "Al", "P", "Al", "P", "Al", "P", "Al", "P", "Al", "P", "Al", "P", "Al", "P", "Al", "P", "Al", "P", "Al", "P", "Al", "P", "Al", "P", "Al", "P", "Al", "P", "Al", "P", "Al", "P", "Al", "P", "Al", "P", "Al", "P", "Al", "P", "Al", "P", "Al", "P", "Al", "P", "Al", "P", "Al", "P", "Al", "P", "Al", "P", "P", "P", "P", "P", "P", "Al", "Al", "Al", "Al", "Al", "Al", "Al", "Al", "Al", "Al", "P", "P", "P", "P", "P", "P", "P", "P", "P", "Al", "P", "Al", "Al", "Al", "Al", "Au", "Au", "Al", "Au", "Al", "Au", "Au", "Au", "Au", "Au", "Au", "Au", "Au", "Au", "Au", "Au", "Au", "Au", "Au", "Au", "Au", "Au", "Au", "Au", "Au", "Au", "Au", "Au", "Au", "Au", "Au", "Au", "Au", "Au", "Au", "Au", "Au", "Au", "Au", "Au", "Au", "Au", "Au", "Au", "Au", "Au", "Au", "Au", "Au", "Au", "Au", "Au", "Au", "Au", "Au", "Au", "Au", "Au", "Au", "Au", "Au", "Au"], "cartesian_positions_angstrom": [[-4.575, -8.686, -16.018], [-2.695, -3.238, -16.016], [-7.529, -7.789, -15.958], [-6.534, -4.999, -15.91], [-7.681, 1.379, -15.84], [-9.313, -4.108, -15.899], [-6.583, 4.226, -15.883], [-4.474, 0.373, -15.82], [-5.601, -2.232, -15.717], [-1.609, -0.538, -15.797], [-8.549, -1.326, -15.683], [-3.59, -5.948, -15.754], [-5.729, 2.382, -14.14], [-5.685, -6.932, -14.07], [-3.335, -1.663, -13.909], [-7.528, -3.169, -13.745], [-7.545, 5.232, -13.74], [-2.008, 1.208, -13.674], [-8.611, -5.804, -13.729], [-10.671, -3.212, -13.691], [-4.952, -4.208, -13.608], [-2.216, -4.544, -13.567], [-7.351, 0.101, -13.41], [-4.587, 0.515, -12.703], [-3.871, -6.47, -11.991], [-1.943, -2.859, -11.716], [-5.9, -8.127, -11.713], [-7.735, 4.008, -11.69], [-5.823, -2.866, -11.63], [-7.823, -6.726, -11.618], [-5.732, 2.658, -11.602], [-7.69, -1.358, -11.57], [-9.695, -2.603, -11.516], [-3.905, -1.485, -11.467], [-1.904, 1.438, -9.759], [-9.71, -4.082, -9.684], [-7.756, 5.456, -9.77], [-1.92, -4.117, -9.687], [-5.806, -4.147, -9.647], [-5.809, 1.372, -9.612], [-3.851, -5.5, -9.707], [-7.767, -5.438, -9.664], [-3.847, 0.058, -9.663], [-7.72, 0.0, -9.622], [-5.787, -2.728, -7.746], [-1.93, -2.73, -7.758], [-5.802, -8.194, -7.765], [-9.687, -2.745, -7.725], [-5.819, 2.763, -7.715], [-7.751, 4.135, -7.781], [-3.865, -6.837, -7.749], [-7.746, -6.833, -7.743], [-3.853, -1.348, -7.743], [-7.742, -1.391, -7.718], [-3.868, 0.006, -5.802], [-5.795, -4.098, -5.807], [-7.729, -5.47, -5.806], [-5.809, 1.372, -5.798], [-7.749, 5.473, -5.816], [-1.93, -4.097, -5.814], [-3.865, -5.468, -5.81], [-1.938, 1.381, -5.821], [-7.74, -0.001, -5.8], [-9.675, -4.115, -5.797], [-5.804, -8.208, -3.869], [-3.869, -1.368, -3.869], [-5.804, -2.736, -3.869], [-7.738, -6.84, -3.869], [-9.673, -2.736, -3.869], [-7.738, 4.104, -3.869], [-1.935, -2.736, -3.869], [-3.869, -6.84, -3.869], [-5.804, 2.736, -3.869], [-7.738, -1.368, -3.869], [-3.869, -5.472, -1.935], [-1.935, 1.368, -1.935], [-3.869, 0.0, -1.935], [-5.804, -4.104, -1.935], [-7.738, 0.0, -1.935], [-9.673, -4.104, -1.935], [-7.738, 5.472, -1.935], [-1.935, -4.104, -1.935], [-7.738, -5.472, -1.935], [-5.804, 1.368, -1.935], [-1.935, -2.736, 0.0], [-3.869, -6.84, 0.0], [-5.804, -8.208, 0.0], [-3.869, -1.368, 0.0], [-5.804, 2.736, 0.0], [-7.738, -1.368, 0.0], [-9.673, -2.736, 0.0], [-7.738, 4.104, 0.0], [-5.804, -2.736, 0.0], [-7.738, -6.84, 0.0], [-7.738, 5.472, 1.935], [-1.935, -4.104, 1.935], [-3.869, -5.472, 1.935], [-1.935, 1.368, 1.935], [-7.738, -5.472, 1.935], [-5.804, 1.368, 1.935], [-7.738, 0.0, 1.935], [-9.673, -4.104, 1.935], [-3.869, 0.0, 1.935], [-5.804, -4.104, 1.935], [-9.673, -2.736, 3.869], [-7.738, 4.104, 3.869], [-1.935, -2.736, 3.869], [-3.869, -6.84, 3.869], [-5.804, -2.736, 3.869], [-7.738, -6.84, 3.869], [-5.804, 2.736, 3.869], [-7.738, -1.368, 3.869], [-5.804, -8.208, 3.869], [-3.869, -1.368, 3.869], [-7.739, 0.006, 5.8], [-9.671, -4.098, 5.805], [-7.737, 5.478, 5.794], [-1.943, -4.107, 5.806], [-3.868, 0.002, 5.811], [-5.805, -4.101, 5.813], [-7.738, -5.474, 5.809], [-5.803, 1.37, 5.811], [-3.876, -5.479, 5.817], [-1.933, 1.375, 5.824], [-7.741, 4.088, 7.7], [-7.74, -6.861, 7.739], [-7.733, -1.352, 7.734], [-3.872, -1.357, 7.753], [-3.874, -6.834, 7.77], [-9.667, -2.716, 7.736], [-1.946, -2.729, 7.738], [-5.807, -2.725, 7.749], [-5.805, 2.719, 7.766], [-5.8, -8.22, 7.788], [-7.732, 5.466, 9.615], [-7.748, -5.468, 9.642], [-7.74, 0.039, 9.657], [-3.858, -5.441, 9.703], [-3.863, -0.02, 9.715], [-9.674, -4.111, 9.643], [-5.826, -4.119, 9.673], [-1.931, -4.069, 9.689], [-5.78, 1.361, 9.73], [-1.931, 1.363, 9.754], [-7.707, 4.067, 11.505], [-7.847, -1.382, 11.534], [-7.711, -6.814, 11.618], [-3.896, -1.505, 11.584], [-9.746, -2.812, 11.649], [-3.834, -6.791, 11.654], [-5.887, -2.789, 11.624], [-5.765, 2.718, 11.698], [-5.737, -8.186, 11.695], [-1.877, -2.802, 11.726], [-10.956, -4.974, 12.755], [-8.698, 0.547, 12.995], [-7.837, -5.618, 13.66], [-3.363, 1.95, 13.671], [-4.178, -0.519, 13.706], [-6.047, 1.271, 13.735], [-5.855, -4.032, 13.809], [-3.589, -5.694, 13.792], [-6.881, -1.422, 13.853], [-9.172, -3.479, 14.1], [-4.518, -8.467, 14.171], [-2.375, -3.013, 14.24], [-1.595, -0.295, 14.388], [-6.264, 3.966, 14.425], [-5.959, -6.466, 15.391], [-3.603, -1.317, 16.062], [-9.087, 0.504, 16.05], [-10.386, -1.979, 16.099], [-8.438, -5.653, 16.205], [-4.236, -4.193, 16.134], [-11.181, -4.802, 16.258], [-6.275, -0.271, 16.221], [-7.345, -2.973, 16.179], [-8.26, 3.309, 16.292], [-5.184, 2.361, 16.325], [-2.372, 1.657, 16.349], [-7.306, 1.504, 18.181], [-4.308, 0.526, 18.207], [-1.496, -0.314, 18.264], [-8.298, -1.182, 18.173], [-5.296, -2.231, 18.132], [-2.458, -3.057, 18.191], [-9.267, -3.867, 18.213], [-6.272, -4.886, 18.049], [-3.403, -5.791, 18.239], [-6.349, 4.262, 18.239], [-7.256, -7.519, 18.216], [-4.371, -8.454, 18.265], [-6.311, -0.306, 20.164], [-3.426, -1.236, 20.232], [-8.234, 3.312, 20.238], [-7.254, -3.01, 20.129], [-4.372, -3.973, 20.215], [-9.188, 0.629, 20.245], [-8.265, -5.747, 20.146], [-5.387, -6.633, 20.194], [-10.155, -2.095, 20.231], [-5.376, 2.414, 20.2], [-2.46, 1.534, 20.214], [-11.133, -4.871, 20.247], [-5.395, -2.123, 22.191], [-2.456, -3.075, 22.214], [-7.263, 1.527, 22.326], [-6.336, -4.824, 22.165], [-3.369, -5.766, 22.257], [-8.208, -1.149, 22.234], [-7.314, -7.601, 22.166], [-4.389, -8.474, 22.155], [-9.188, -3.941, 22.152], [-4.414, 0.619, 22.194], [-1.455, -0.293, 22.185], [-6.34, 4.235, 22.271]]}}, {"contact_face": "(111)", "contact_strains_percent": [5.6, -1.0], "area_angstrom2": 84.7, "formula": "Al52Au66P52", "electron_barrier_eV": 1.04, "hole_barrier_eV": 1.22, "interface_energy_J_per_m2": 0.74, "k_mesh": [4, 2, 1], "largest_force_eV_per_angstrom": 0.085, "relaxation_settled": true, "thickest_mixed_layer_angstrom": 0.0, "contact_atoms": 66, "contact_atoms_over_3.6_angstrom_from_the_semiconductors": 44, "structure_from_the_learned_potential": {"lattice_angstrom": [[7.738, 0.0, 0.0], [0.0, 10.944, 0.0], [2.323, 4.328, 39.448]], "species": ["Au", "Au", "Au", "Au", "Au", "Au", "Au", "Au", "Au", "Au", "Au", "Au", "Au", "Au", "Au", "Au", "Au", "Au", "Au", "Au", "Au", "Au", "Al", "Al", "Al", "P", "P", "P", "Al", "P", "P", "P", "P", "Al", "Al", "P", "Al", "Al", "Al", "Al", "Al", "Al", "P", "P", "P", "P", "Al", "P", "Al", "P", "Al", "P", "Al", "P", "Al", "P", "Al", "P", "Al", "P", "Al", "P", "Al", "P", "Al", "P", "Al", "P", "Al", "P", "Al", "P", "Al", "P", "Al", "P", "Al", "P", "Al", "P", "Al", "P", "Al", "P", "Al", "P", "Al", "P", "Al", "P", "Al", "P", "Al", "P", "Al", "P", "Al", "P", "Al", "P", "Al", "P", "P", "P", "P", "P", "Al", "Al", "Al", "Al", "Al", "Al", "P", "Al", "Al", "P", "P", "P", "P", "P", "P", "Al", "P", "Al", "Al", "Al", "Au", "Au", "Au", "Au", "Au", "Au", "Au", "Au", "Au", "Au", "Au", "Au", "Au", "Au", "Au", "Au", "Au", "Au", "Au", "Au", "Au", "Au", "Au", "Au", "Au", "Au", "Au", "Au", "Au", "Au", "Au", "Au", "Au", "Au", "Au", "Au", "Au", "Au", "Au", "Au", "Au", "Au", "Au", "Au"], "cartesian_positions_angstrom": [[2.972, 7.954, -16.236], [0.089, 6.896, -16.239], [5.003, 5.887, -16.236], [7.089, 4.025, -16.245], [1.378, 2.008, -16.231], [3.627, 11.007, -16.196], [4.243, 2.931, -16.201], [5.73, 8.972, -16.208], [6.44, 0.838, -16.174], [2.218, 4.986, -16.173], [0.888, 9.963, -16.108], [6.066, 2.594, -14.08], [7.455, 8.445, -14.013], [2.786, 9.598, -13.927], [0.977, 3.872, -13.924], [4.792, 7.451, -13.898], [3.998, 4.674, -13.871], [2.496, 1.516, -13.786], [1.996, 6.74, -13.752], [7.678, 0.308, -13.452], [6.933, 5.9, -13.018], [4.892, 0.491, -12.91], [1.932, 8.227, -11.714], [5.912, 8.136, -11.676], [1.963, 2.723, -11.638], [0.038, 9.655, -11.612], [3.968, 9.57, -11.624], [7.652, 4.03, -11.598], [5.702, 2.631, -11.543], [3.864, 4.088, -11.559], [1.952, 6.871, -9.741], [1.917, 1.36, -9.692], [5.84, 6.852, -9.681], [3.892, 5.516, -9.696], [0.028, 5.484, -9.698], [5.793, 1.333, -9.588], [3.85, 10.94, -9.656], [7.729, 10.95, -9.633], [1.932, 8.196, -7.755], [1.949, 2.746, -7.754], [5.804, 8.208, -7.736], [5.811, 2.763, -7.712], [3.875, 4.129, -7.757], [0.02, 4.117, -7.752], [3.859, 9.562, -7.733], [0.004, 9.563, -7.722], [0.007, 0.005, -5.8], [5.805, 6.837, -5.803], [0.004, 5.473, -5.806], [5.807, 1.371, -5.796], [3.869, 0.0, -5.805], [1.936, 6.839, -5.81], [3.868, 5.472, -5.805], [1.941, 1.376, -5.814], [1.935, 2.736, -3.869], [0.0, 9.576, -3.869], [1.935, 8.208, -3.869], [0.0, 4.104, -3.869], [5.804, 2.736, -3.869], [3.869, 9.576, -3.869], [5.804, 8.208, -3.869], [3.869, 4.104, -3.869], [3.869, 5.472, -1.935], [1.935, 1.368, -1.935], [3.869, 10.944, -1.935], [1.935, 6.84, -1.935], [0.0, 5.472, -1.935], [5.804, 1.368, -1.935], [0.0, 10.944, -1.935], [5.804, 6.84, -1.935], [5.804, 8.208, 0.0], [3.869, 4.104, 0.0], [5.804, 2.736, 0.0], [3.869, 9.576, 0.0], [1.935, 8.208, 0.0], [0.0, 4.104, 0.0], [1.935, 2.736, 0.0], [0.0, 9.576, 0.0], [0.0, 0.0, 1.935], [5.804, 6.84, 1.935], [0.0, 5.472, 1.935], [5.804, 1.368, 1.935], [3.869, 0.0, 1.935], [1.935, 6.84, 1.935], [3.869, 5.472, 1.935], [1.935, 1.368, 1.935], [1.935, 2.736, 3.869], [0.0, 9.576, 3.869], [1.935, 8.208, 3.869], [0.0, 4.104, 3.869], [5.804, 2.736, 3.869], [3.869, 9.576, 3.869], [5.804, 8.208, 3.869], [3.869, 4.104, 3.869], [3.862, 5.469, 5.807], [1.934, 1.371, 5.81], [3.864, -0.002, 5.808], [1.931, 6.837, 5.809], [-0.002, 5.471, 5.808], [5.802, 1.368, 5.798], [0.0, 0.001, 5.8], [5.798, 6.835, 5.8], [-0.004, 9.553, 7.716], [3.848, 9.561, 7.737], [0.007, 4.111, 7.75], [3.862, 4.116, 7.751], [5.8, 2.755, 7.72], [5.789, 8.204, 7.735], [1.935, 2.739, 7.751], [1.926, 8.188, 7.76], [7.722, 10.944, 9.62], [3.839, 10.936, 9.666], [5.785, 1.325, 9.598], [0.009, 5.481, 9.694], [3.874, 5.479, 9.701], [5.807, 6.832, 9.666], [1.907, 1.359, 9.69], [1.944, 6.851, 9.739], [-0.003, 9.59, 11.557], [3.863, 4.061, 11.58], [7.64, 4.048, 11.601], [5.705, 2.602, 11.568], [3.932, 9.586, 11.646], [1.942, 2.721, 11.64], [5.861, 8.119, 11.656], [1.927, 8.213, 11.708], [6.909, 5.925, 13.024], [4.706, 0.508, 13.036], [7.49, 0.336, 13.254], [2.053, 6.737, 13.767], [2.217, 1.495, 13.822], [4.106, 4.728, 13.865], [1.02, 3.98, 13.907], [4.86, 7.525, 13.931], [2.719, 9.589, 13.962], [7.547, 8.496, 14.011], [6.096, 2.581, 14.086], [2.939, 3.311, 16.101], [7.149, 10.345, 16.146], [4.925, 1.228, 16.195], [0.193, 2.272, 16.177], [4.44, 9.278, 16.227], [5.801, 4.345, 16.202], [3.664, 6.262, 16.227], [1.57, 8.31, 16.248], [0.86, 5.352, 16.257], [6.496, 7.257, 16.268], [2.211, 0.232, 16.286], [3.252, 7.941, 18.565], [0.445, 6.951, 18.571], [5.371, 5.952, 18.569], [3.954, 10.936, 18.588], [1.12, 9.927, 18.61], [6.065, 8.968, 18.574], [4.645, 2.964, 18.522], [1.852, 1.995, 18.54], [6.775, 1.0, 18.519], [2.56, 4.934, 18.568], [7.46, 3.955, 18.548], [2.851, 9.622, 20.908], [7.733, 8.59, 20.887], [4.926, 7.61, 20.893], [3.551, 1.685, 20.906], [0.717, 0.659, 20.89], [5.643, 10.628, 20.89], [4.231, 4.632, 20.898], [1.444, 3.626, 20.908], [6.366, 2.662, 20.878], [2.11, 6.609, 20.88], [7.059, 5.62, 20.915]]}, "structure_relaxed_in_r2scan": {"lattice_angstrom": [[7.738, 0.0, 0.0], [0.0, 10.944, 0.0], [2.319, 4.323, 39.355]], "species": ["Au", "Au", "Au", "Au", "Au", "Au", "Au", "Au", "Au", "Au", "Au", "Au", "Au", "Au", "Au", "Au", "Au", "Au", "Au", "Au", "Au", "Au", "Al", "Al", "Al", "P", "P", "P", "Al", "P", "P", "P", "P", "Al", "Al", "P", "Al", "Al", "Al", "Al", "Al", "Al", "P", "P", "P", "P", "Al", "P", "Al", "P", "Al", "P", "Al", "P", "Al", "P", "Al", "P", "Al", "P", "Al", "P", "Al", "P", "Al", "P", "Al", "P", "Al", "P", "Al", "P", "Al", "P", "Al", "P", "Al", "P", "Al", "P", "Al", "P", "Al", "P", "Al", "P", "Al", "P", "Al", "P", "Al", "P", "Al", "P", "Al", "P", "Al", "P", "Al", "P", "Al", "P", "P", "P", "P", "P", "Al", "Al", "Al", "Al", "Al", "Al", "P", "Al", "Al", "P", "P", "P", "P", "P", "P", "Al", "P", "Al", "Al", "Al", "Au", "Au", "Au", "Au", "Au", "Au", "Au", "Au", "Au", "Au", "Au", "Au", "Au", "Au", "Au", "Au", "Au", "Au", "Au", "Au", "Au", "Au", "Au", "Au", "Au", "Au", "Au", "Au", "Au", "Au", "Au", "Au", "Au", "Au", "Au", "Au", "Au", "Au", "Au", "Au", "Au", "Au", "Au", "Au"], "cartesian_positions_angstrom": [[2.991, 7.927, -16.22], [0.076, 6.873, -16.264], [5.012, 5.886, -16.243], [7.088, 4.028, -16.224], [1.402, 2.029, -16.241], [3.677, 11.048, -16.176], [4.246, 2.952, -16.204], [5.732, 8.993, -16.214], [6.483, 0.826, -16.175], [2.226, 5.014, -16.164], [0.954, 10.004, -16.067], [6.028, 2.591, -14.104], [7.491, 8.452, -14.062], [2.869, 9.564, -13.945], [1.007, 3.866, -13.94], [4.837, 7.456, -13.914], [4.032, 4.717, -13.871], [2.334, 1.401, -13.736], [1.998, 6.739, -13.742], [7.521, 0.254, -13.455], [6.963, 5.919, -13.03], [4.807, 0.511, -12.877], [1.92, 8.249, -11.7], [5.912, 8.125, -11.667], [1.94, 2.735, -11.644], [0.009, 9.644, -11.6], [3.964, 9.542, -11.6], [7.642, 4.043, -11.602], [5.713, 2.62, -11.568], [3.863, 4.073, -11.582], [1.943, 6.86, -9.752], [1.919, 1.366, -9.696], [5.826, 6.844, -9.672], [3.885, 5.503, -9.714], [0.016, 5.477, -9.698], [5.792, 1.343, -9.592], [3.851, 10.945, -9.662], [7.728, 10.959, -9.638], [1.929, 8.193, -7.769], [1.946, 2.742, -7.758], [5.8, 8.212, -7.741], [5.806, 2.765, -7.716], [3.869, 4.129, -7.764], [0.017, 4.115, -7.752], [3.855, 9.564, -7.739], [0.003, 9.565, -7.731], [0.005, 0.003, -5.804], [5.803, 6.839, -5.806], [0.004, 5.473, -5.808], [5.804, 1.371, -5.8], [3.867, -0.0, -5.807], [1.934, 6.842, -5.815], [3.866, 5.472, -5.81], [1.938, 1.376, -5.815], [1.935, 2.736, -3.869], [0.0, 9.576, -3.869], [1.935, 8.208, -3.869], [0.0, 4.104, -3.869], [5.804, 2.736, -3.869], [3.869, 9.576, -3.869], [5.804, 8.208, -3.869], [3.869, 4.104, -3.869], [3.869, 5.472, -1.935], [1.935, 1.368, -1.935], [3.869, 10.944, -1.935], [1.935, 6.84, -1.935], [0.0, 5.472, -1.935], [5.804, 1.368, -1.935], [0.0, 10.944, -1.935], [5.804, 6.84, -1.935], [5.804, 8.208, 0.0], [3.869, 4.104, 0.0], [5.804, 2.736, 0.0], [3.869, 9.576, 0.0], [1.935, 8.208, 0.0], [0.0, 4.104, 0.0], [1.935, 2.736, 0.0], [0.0, 9.576, 0.0], [0.0, 0.0, 1.935], [5.804, 6.84, 1.935], [0.0, 5.472, 1.935], [5.804, 1.368, 1.935], [3.869, 0.0, 1.935], [1.935, 6.84, 1.935], [3.869, 5.472, 1.935], [1.935, 1.368, 1.935], [1.935, 2.736, 3.869], [0.0, 9.576, 3.869], [1.935, 8.208, 3.869], [0.0, 4.104, 3.869], [5.804, 2.736, 3.869], [3.869, 9.576, 3.869], [5.804, 8.208, 3.869], [3.869, 4.104, 3.869], [3.864, 5.47, 5.812], [1.932, 1.376, 5.817], [3.862, 0.0, 5.809], [1.934, 6.841, 5.817], [0.0, 5.474, 5.809], [5.802, 1.37, 5.804], [0.001, 0.0, 5.803], [5.799, 6.839, 5.808], [-0.001, 9.552, 7.722], [3.849, 9.57, 7.744], [0.008, 4.118, 7.753], [3.864, 4.117, 7.761], [5.804, 2.758, 7.729], [5.787, 8.208, 7.749], [1.936, 2.742, 7.763], [1.932, 8.185, 7.777], [7.728, 10.949, 9.623], [3.846, 10.953, 9.668], [5.795, 1.341, 9.611], [0.001, 5.487, 9.697], [3.878, 5.459, 9.729], [5.796, 6.836, 9.68], [1.909, 1.374, 9.707], [1.95, 6.842, 9.757], [0.011, 9.565, 11.538], [3.87, 4.023, 11.609], [7.626, 4.077, 11.607], [5.736, 2.579, 11.617], [3.944, 9.59, 11.619], [1.907, 2.723, 11.677], [5.865, 8.136, 11.665], [1.96, 8.227, 11.709], [6.946, 5.966, 13.035], [4.64, 0.504, 13.052], [7.41, 0.333, 13.173], [2.068, 6.746, 13.781], [2.117, 1.471, 13.859], [4.113, 4.748, 13.865], [1.029, 4.013, 13.934], [4.888, 7.522, 13.955], [2.733, 9.583, 14.005], [7.578, 8.527, 14.04], [6.094, 2.53, 14.139], [2.964, 3.31, 16.088], [7.142, 10.378, 16.147], [4.893, 1.209, 16.241], [0.208, 2.312, 16.209], [4.455, 9.266, 16.239], [5.823, 4.362, 16.182], [3.665, 6.26, 16.235], [1.555, 8.295, 16.265], [0.868, 5.362, 16.278], [6.498, 7.261, 16.298], [2.204, 0.216, 16.318], [3.242, 7.943, 18.532], [0.444, 6.946, 18.56], [5.366, 5.943, 18.556], [3.935, 10.932, 18.596], [1.109, 9.923, 18.598], [6.06, 8.977, 18.556], [4.644, 2.977, 18.499], [1.871, 1.997, 18.522], [6.773, 1.012, 18.495], [2.566, 4.925, 18.546], [7.461, 3.953, 18.539], [2.854, 9.593, 20.849], [7.735, 8.586, 20.832], [4.928, 7.611, 20.832], [3.562, 1.703, 20.892], [0.713, 0.671, 20.829], [5.645, 10.629, 20.823], [4.242, 4.636, 20.859], [1.457, 3.616, 20.849], [6.358, 2.659, 20.824], [2.105, 6.602, 20.825], [7.075, 5.622, 20.86]]}}, {"contact_face": "(100)", "contact_strains_percent": [6.2, -6.2], "area_angstrom2": 84.7, "formula": "Al57Au68P52", "electron_barrier_eV": 1.07, "hole_barrier_eV": 1.19, "interface_energy_J_per_m2": 0.59, "k_mesh": [6, 2, 1], "largest_force_eV_per_angstrom": 0.056, "relaxation_settled": true, "thickest_mixed_layer_angstrom": 1.9, "contact_atoms": 68, "contact_atoms_over_3.6_angstrom_from_the_semiconductors": 36, "structure_from_the_learned_potential": {"lattice_angstrom": [[0.0, 5.472, 0.0], [-15.477, 0.0, 0.0], [6.975, -0.297, 40.849]], "species": ["Au", "Au", "Au", "Au", "Au", "Au", "Au", "Au", "Au", "Au", "Al", "Au", "Au", "Au", "Au", "Au", "Au", "Au", "Au", "Au", "Al", "Al", "Al", "P", "Al", "P", "P", "P", "P", "P", "P", "P", "Al", "Al", "Al", "Al", "Al", "Al", "Al", "Al", "P", "P", "P", "P", "Al", "P", "Al", "P", "Al", "P", "Al", "P", "Al", "P", "Al", "P", "Al", "P", "Al", "P", "Al", "P", "Al", "P", "Al", "P", "Al", "P", "Al", "P", "Al", "P", "Al", "P", "Al", "P", "Al", "P", "Al", "P", "Al", "P", "Al", "P", "Al", "P", "Al", "P", "Al", "P", "Al", "P", "Al", "P", "Al", "P", "Al", "P", "Al", "P", "P", "P", "P", "P", "Al", "Al", "Al", "Al", "Al", "Al", "Al", "Al", "P", "P", "P", "P", "P", "P", "P", "P", "Al", "Al", "Al", "Al", "Au", "Au", "Au", "Au", "Au", "Au", "Au", "Au", "Au", "Al", "Al", "Al", "Al", "Au", "Au", "Au", "Au", "Au", "Au", "Au", "Au", "Au", "Au", "Au", "Au", "Au", "Au", "Au", "Au", "Au", "Au", "Au", "Au", "Au", "Au", "Au", "Au", "Au", "Au", "Au", "Au", "Au", "Au", "Au", "Au", "Au", "Au", "Au", "Au", "Au", "Au", "Au", "Au"], "cartesian_positions_angstrom": [[-12.68, 0.72, -16.169], [-6.664, 0.655, -16.133], [-0.334, 0.727, -16.103], [-9.782, 3.506, -16.03], [-6.752, 3.398, -16.047], [-0.264, 3.479, -16.066], [-3.462, 0.627, -15.953], [-3.369, 3.351, -15.902], [-12.805, 3.468, -15.998], [-9.707, 0.734, -15.854], [-5.012, 4.598, -14.385], [-5.402, 2.012, -13.978], [-1.528, 2.214, -13.976], [-14.045, 1.732, -13.928], [-8.434, 2.33, -13.859], [-11.268, 2.311, -13.804], [-11.682, 5.112, -13.812], [-7.385, 5.227, -13.646], [-0.296, 5.013, -13.64], [-3.221, 0.35, -13.064], [-13.534, 2.721, -11.685], [-9.696, 2.778, -11.66], [-5.793, 2.766, -11.635], [-11.626, 4.144, -11.64], [-1.956, 2.703, -11.562], [-7.73, 4.118, -11.578], [-0.009, 4.044, -11.537], [-3.845, 4.13, -11.513], [-9.67, 1.387, -9.732], [-13.53, 1.366, -9.721], [-5.786, 1.381, -9.696], [-1.932, 1.344, -9.633], [-11.6, 5.496, -9.692], [-7.735, 5.511, -9.671], [-15.466, 5.475, -9.667], [-3.866, 5.479, -9.596], [-9.67, 2.747, -7.769], [-13.534, 2.736, -7.77], [-5.806, 2.746, -7.746], [-1.921, 2.745, -7.726], [-11.601, 4.111, -7.761], [-7.736, 4.118, -7.747], [-15.462, 4.107, -7.729], [-3.868, 4.093, -7.69], [-11.604, -0.001, -5.813], [-13.532, 1.375, -5.817], [-7.742, 0.003, -5.804], [-9.672, 1.377, -5.821], [-3.869, 0.011, -5.788], [-5.81, 1.372, -5.809], [0.012, 0.003, -5.801], [-1.927, 1.366, -5.796], [-9.673, 2.736, -3.869], [-11.608, 4.104, -3.869], [-5.804, 2.736, -3.869], [-7.738, 4.104, -3.869], [-1.935, 2.736, -3.869], [-3.869, 4.104, -3.869], [-13.542, 2.736, -3.869], [0.0, 4.104, -3.869], [-7.738, 0.0, -1.935], [-9.673, 1.368, -1.935], [-3.869, 0.0, -1.935], [-5.804, 1.368, -1.935], [0.0, 0.0, -1.935], [-1.935, 1.368, -1.935], [-11.608, 0.0, -1.935], [-13.542, 1.368, -1.935], [-5.804, 2.736, 0.0], [-7.738, 4.104, 0.0], [-1.935, 2.736, 0.0], [-3.869, 4.104, 0.0], [-13.542, 2.736, 0.0], [0.0, 4.104, 0.0], [-9.673, 2.736, 0.0], [-11.608, 4.104, 0.0], [-3.869, 0.0, 1.935], [-5.804, 1.368, 1.935], [0.0, 0.0, 1.935], [-1.935, 1.368, 1.935], [-11.608, 0.0, 1.935], [-13.542, 1.368, 1.935], [-7.738, 0.0, 1.935], [-9.673, 1.368, 1.935], [-1.935, 2.736, 3.869], [-3.869, 4.104, 3.869], [-13.542, 2.736, 3.869], [0.0, 4.104, 3.869], [-9.673, 2.736, 3.869], [-11.608, 4.104, 3.869], [-5.804, 2.736, 3.869], [-7.738, 4.104, 3.869], [-0.004, 0.0, 5.797], [-1.94, 1.368, 5.814], [-11.612, 0.006, 5.794], [-13.547, 1.367, 5.81], [-7.74, -0.0, 5.805], [-9.672, 1.37, 5.806], [-3.871, -0.001, 5.808], [-5.805, 1.369, 5.813], [-15.482, 4.09, 7.712], [-11.623, 4.094, 7.703], [-3.868, 4.102, 7.748], [-7.737, 4.111, 7.747], [-9.682, 2.748, 7.743], [-5.803, 2.742, 7.753], [-1.936, 2.726, 7.766], [-13.551, 2.724, 7.764], [-15.472, 5.444, 9.643], [-11.63, 5.466, 9.62], [-7.762, 5.52, 9.658], [-3.872, 5.465, 9.688], [-9.707, 1.371, 9.672], [-1.929, 1.347, 9.717], [-13.553, 1.358, 9.717], [-5.795, 1.371, 9.703], [-15.478, 4.026, 11.526], [-11.628, 4.09, 11.518], [-7.801, 4.118, 11.536], [-3.877, 4.038, 11.613], [-5.912, 2.751, 11.633], [-9.706, 2.721, 11.628], [-1.931, 2.642, 11.742], [-13.533, 2.685, 11.722], [-2.958, 0.334, 12.995], [-15.228, 0.186, 13.235], [-11.722, 0.218, 13.276], [-7.98, 4.936, 13.764], [-6.467, 1.74, 13.834], [-5.046, 4.214, 14.03], [-9.542, 1.906, 13.973], [-1.529, 2.182, 14.289], [-13.517, 2.085, 14.217], [-4.17, 1.734, 14.802], [-10.213, 4.244, 14.735], [-13.464, 4.541, 14.805], [-1.391, 4.639, 14.912], [-8.687, 0.325, 16.31], [-11.746, 0.39, 16.238], [-5.792, 0.31, 16.35], [-15.134, 3.153, 16.348], [-15.077, 0.446, 16.316], [-11.845, 3.091, 16.356], [-5.841, 3.068, 16.481], [-2.869, 3.206, 16.57], [-8.698, 3.044, 16.471], [-2.79, 0.458, 16.619], [-10.429, 4.44, 18.514], [-7.357, 4.449, 18.598], [-4.313, 4.506, 18.635], [-1.058, 4.491, 18.544], [-13.492, 4.458, 18.463], [-10.398, 1.691, 18.475], [-7.33, 1.697, 18.584], [-4.297, 1.769, 18.664], [-1.026, 1.759, 18.546], [-13.458, 1.713, 18.397], [-8.955, 3.088, 20.645], [-5.813, 3.122, 20.683], [-2.625, 3.125, 20.596], [-14.991, 3.09, 20.628], [-11.991, 3.068, 20.592], [-8.945, 0.355, 20.634], [-5.807, 0.379, 20.679], [-2.62, 0.384, 20.59], [-14.997, 0.353, 20.629], [-11.99, 0.339, 20.582], [-7.34, 1.763, 22.686], [-4.164, 1.774, 22.656], [-1.157, 1.734, 22.685], [-13.512, 1.702, 22.746], [-10.494, 1.727, 22.728], [-7.347, 4.495, 22.695], [-4.18, 4.508, 22.707], [-1.183, 4.472, 22.707], [-13.484, 4.428, 22.732], [-10.48, 4.463, 22.748]]}, "structure_relaxed_in_r2scan": {"lattice_angstrom": [[0.0, 5.472, 0.0], [-15.477, 0.0, 0.0], [7.009, -0.318, 40.677]], "species": ["Au", "Au", "Au", "Au", "Au", "Au", "Au", "Au", "Au", "Au", "Al", "Au", "Au", "Au", "Au", "Au", "Au", "Au", "Au", "Au", "Al", "Al", "Al", "P", "Al", "P", "P", "P", "P", "P", "P", "P", "Al", "Al", "Al", "Al", "Al", "Al", "Al", "Al", "P", "P", "P", "P", "Al", "P", "Al", "P", "Al", "P", "Al", "P", "Al", "P", "Al", "P", "Al", "P", "Al", "P", "Al", "P", "Al", "P", "Al", "P", "Al", "P", "Al", "P", "Al", "P", "Al", "P", "Al", "P", "Al", "P", "Al", "P", "Al", "P", "Al", "P", "Al", "P", "Al", "P", "Al", "P", "Al", "P", "Al", "P", "Al", "P", "Al", "P", "Al", "P", "P", "P", "P", "P", "Al", "Al", "Al", "Al", "Al", "Al", "Al", "Al", "P", "P", "P", "P", "P", "P", "P", "P", "Al", "Al", "Al", "Al", "Au", "Au", "Au", "Au", "Au", "Au", "Au", "Au", "Au", "Al", "Al", "Al", "Al", "Au", "Au", "Au", "Au", "Au", "Au", "Au", "Au", "Au", "Au", "Au", "Au", "Au", "Au", "Au", "Au", "Au", "Au", "Au", "Au", "Au", "Au", "Au", "Au", "Au", "Au", "Au", "Au", "Au", "Au", "Au", "Au", "Au", "Au", "Au", "Au", "Au", "Au", "Au", "Au"], "cartesian_positions_angstrom": [[-12.686, 0.727, -16.143], [-6.706, 0.642, -16.11], [-0.348, 0.734, -16.091], [-9.81, 3.497, -16.011], [-6.8, 3.401, -16.05], [-0.254, 3.482, -16.028], [-3.472, 0.638, -15.909], [-3.399, 3.365, -15.914], [-12.79, 3.464, -15.995], [-9.739, 0.733, -15.848], [-5.039, 4.59, -14.403], [-5.46, 2.01, -13.986], [-1.567, 2.194, -13.985], [-14.076, 1.756, -13.934], [-8.452, 2.315, -13.854], [-11.3, 2.275, -13.785], [-11.543, 5.077, -13.846], [-7.419, 5.204, -13.623], [-0.319, 5.0, -13.638], [-3.257, 0.331, -13.048], [-13.528, 2.727, -11.701], [-9.678, 2.771, -11.65], [-5.762, 2.79, -11.631], [-11.615, 4.121, -11.678], [-1.957, 2.694, -11.576], [-7.722, 4.104, -11.556], [-0.01, 4.032, -11.536], [-3.825, 4.13, -11.47], [-9.665, 1.378, -9.738], [-13.525, 1.374, -9.74], [-5.779, 1.388, -9.704], [-1.92, 1.353, -9.632], [-11.598, 5.491, -9.713], [-7.722, 5.514, -9.665], [-15.46, 5.479, -9.677], [-3.856, 5.491, -9.579], [-9.668, 2.744, -7.779], [-13.529, 2.733, -7.781], [-5.805, 2.745, -7.752], [-1.912, 2.75, -7.727], [-11.6, 4.111, -7.779], [-7.737, 4.117, -7.749], [-15.454, 4.11, -7.738], [-3.865, 4.093, -7.687], [-11.603, -0.003, -5.82], [-13.53, 1.378, -5.823], [-7.741, 0.002, -5.805], [-9.673, 1.378, -5.827], [-3.868, 0.012, -5.786], [-5.809, 1.373, -5.812], [0.016, 0.003, -5.804], [-1.923, 1.368, -5.8], [-9.673, 2.736, -3.869], [-11.608, 4.104, -3.869], [-5.804, 2.736, -3.869], [-7.738, 4.104, -3.869], [-1.935, 2.736, -3.869], [-3.869, 4.104, -3.869], [-13.542, 2.736, -3.869], [0.0, 4.104, -3.869], [-7.738, 0.0, -1.935], [-9.673, 1.368, -1.935], [-3.869, 0.0, -1.935], [-5.804, 1.368, -1.935], [0.0, 0.0, -1.935], [-1.935, 1.368, -1.935], [-11.608, 0.0, -1.935], [-13.542, 1.368, -1.935], [-5.804, 2.736, 0.0], [-7.738, 4.104, 0.0], [-1.935, 2.736, 0.0], [-3.869, 4.104, 0.0], [-13.542, 2.736, 0.0], [0.0, 4.104, 0.0], [-9.673, 2.736, 0.0], [-11.608, 4.104, 0.0], [-3.869, 0.0, 1.935], [-5.804, 1.368, 1.935], [0.0, 0.0, 1.935], [-1.935, 1.368, 1.935], [-11.608, 0.0, 1.935], [-13.542, 1.368, 1.935], [-7.738, 0.0, 1.935], [-9.673, 1.368, 1.935], [-1.935, 2.736, 3.869], [-3.869, 4.104, 3.869], [-13.542, 2.736, 3.869], [0.0, 4.104, 3.869], [-9.673, 2.736, 3.869], [-11.608, 4.104, 3.869], [-5.804, 2.736, 3.869], [-7.738, 4.104, 3.869], [-0.004, 0.002, 5.801], [-1.94, 1.374, 5.823], [-11.614, 0.008, 5.797], [-13.548, 1.374, 5.819], [-7.739, 0.0, 5.811], [-9.673, 1.375, 5.818], [-3.871, -0.001, 5.814], [-5.806, 1.376, 5.825], [-15.484, 4.098, 7.723], [-11.623, 4.1, 7.716], [-3.868, 4.103, 7.758], [-7.738, 4.116, 7.759], [-9.68, 2.752, 7.761], [-5.803, 2.742, 7.778], [-1.935, 2.728, 7.784], [-13.554, 2.727, 7.78], [-15.476, 5.445, 9.663], [-11.632, 5.48, 9.631], [-7.76, 5.532, 9.67], [-3.861, 5.461, 9.701], [-9.708, 1.385, 9.699], [-1.928, 1.356, 9.74], [-13.557, 1.371, 9.738], [-5.789, 1.371, 9.736], [-15.471, 4.018, 11.541], [-11.632, 4.096, 11.521], [-7.8, 4.12, 11.538], [-3.86, 4.04, 11.628], [-5.896, 2.775, 11.653], [-9.71, 2.736, 11.662], [-1.925, 2.645, 11.781], [-13.526, 2.68, 11.763], [-3.023, 0.363, 13.024], [-15.28, 0.207, 13.24], [-11.723, 0.214, 13.295], [-7.981, 4.916, 13.777], [-6.46, 1.744, 13.855], [-5.144, 4.278, 14.058], [-9.514, 1.872, 13.984], [-1.555, 2.154, 14.376], [-13.518, 2.054, 14.236], [-4.182, 1.782, 14.895], [-10.238, 4.234, 14.752], [-13.48, 4.532, 14.818], [-1.354, 4.636, 14.974], [-8.725, 0.306, 16.319], [-11.778, 0.375, 16.261], [-5.797, 0.319, 16.373], [-15.124, 3.153, 16.358], [-15.046, 0.444, 16.356], [-11.853, 3.074, 16.347], [-5.845, 3.069, 16.502], [-2.847, 3.224, 16.643], [-8.71, 3.032, 16.459], [-2.772, 0.463, 16.662], [-10.448, 4.433, 18.477], [-7.38, 4.45, 18.554], [-4.33, 4.514, 18.635], [-1.004, 4.496, 18.56], [-13.49, 4.455, 18.447], [-10.397, 1.685, 18.443], [-7.349, 1.693, 18.548], [-4.324, 1.772, 18.647], [-0.978, 1.761, 18.552], [-13.451, 1.714, 18.401], [-8.95, 3.09, 20.578], [-5.838, 3.13, 20.623], [-2.631, 3.124, 20.515], [-14.957, 3.087, 20.603], [-11.976, 3.066, 20.531], [-8.947, 0.35, 20.566], [-5.831, 0.382, 20.62], [-2.629, 0.39, 20.519], [-14.964, 0.35, 20.614], [-11.984, 0.334, 20.532], [-7.346, 1.762, 22.585], [-4.178, 1.779, 22.546], [-1.191, 1.727, 22.594], [-13.476, 1.699, 22.681], [-10.47, 1.717, 22.63], [-7.325, 4.496, 22.615], [-4.179, 4.51, 22.586], [-1.207, 4.466, 22.586], [-13.448, 4.425, 22.655], [-10.447, 4.452, 22.654]]}}], "notes_on_the_results": {"notes": ["in 3 of its 4 cells the two crystals have mixed, so the interface isn't abrupt: the barrier there is that of the mixed layer found, and not of the contact's own crystal and face, and the interface energy includes the heat of that reaction, as far as this thin cell and short search let it go", "the search could add or remove atoms at the chemical potentials given, as if from a reservoir, and the interface energy includes what that gained; had the two crystals been their only source, with pure elements left over, the same cells would give 0.97 J/m², or less if those elements reacted in turn"]}, "run_times": ["structure search with the learned potential PET-MAD, 8 runs (84 to 216 atoms): 399 to 1,414 s each on 16 vCPUs (AMD EPYC).", "r²SCAN relaxation in our DFT code, 4 runs (162 to 216 atoms): 206 to 702 s each on 16 vCPUs (AMD EPYC, Intel Xeon).", "r²SCAN single point in our DFT code (162 atoms): 811 s on 16 vCPUs (Intel Xeon).", "r²SCAN single point in our DFT code (216 atoms): 127 s on 60 vCPUs (Intel Xeon).", "r²SCAN single point in our DFT code, 2 runs (170 to 177 atoms): 221 to 397 s each on 16 vCPUs (AMD EPYC, Intel Xeon)."]}